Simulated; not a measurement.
{"step": "C–H + H′₂ → C–H′ + HH′", "site": "a dangling bond on C, backed by three C (a C on a Si site of the top layer)", "place": "0.9 Å into the 4H-SiC from interface 1, the Si face, (0001), of 4H-SiC under SiO₂", "stack": "SiO₂ on the polar faces of 4H-SiC (model 4)", "series": ["a molecule that takes the H off one passivated site (at H183, a dangling bond on C, backed by three C (a C on a Si site of the top layer)) in a stack of SiO₂ on the polar faces of 4H-SiC (model 4), by the molecule"], "model": "The clean cell has 280 atoms and is 11.1 × 11.1 Å in the plane. It repeats 15 Å of 4H-SiC and 11 Å of amorphous SiO₂, with no vacuum. In the plane the 4H-SiC has r²SCAN's lattice constant (a = 3.078 Å). The film is one small, fully bonded network of about 2.3 g/cm³, which stands in for the glass. Interface 1 has 11 Si–O bonds to the film, with one C adatom on a hollow between three Si (the H3 site) and one C atom on a Si site of the top plane. Interface 2 has six C–Si and three C–O bonds to the film. The cell is one of 48 networks that were annealed by switching bonds under a model of springs, with eight H atoms on chosen sorts of site. The learned potential PET-MAD relaxed the lowest, and r²SCAN chose among eight for a low energy, a clean gap, a small field in the channel and a usual density. The cell was aged until 47 anneals and pushes with PET-MAD proposed nothing that r²SCAN put 0.01 eV lower. r²SCAN then relaxed its atoms and its period. A real interface has many local structures, and this is only one.", "method": "Plane-wave PAW DFT in our DFT code, with waves that fade out about a cutoff of 510 eV and end at 561, the one k-point (¼, ¼, ¼) and 0.01 eV of Gaussian smearing. A model of springs sketched routes for this step, with its possible partners and the sides from which they meet. PET-MAD and another learned potential followed those, and proposed 2 routes. The meta-GGA r²SCAN took a single point at each one's top, and relaxed the ends of the lowest 1, with all atoms free in a fixed lattice. It ran a climbing-image nudged elastic band of five inner images on 1 of them. The screened hybrid HSE06 then relaxed that route's ends and band again. The values in the double range-separated hybrid HISS are single points on HSE06's structures. The values in r²SCAN+rVV10 and the GGA RPBE are single points on r²SCAN's structures. The periodic images of each stage's fitted dipole are removed by this study's own model of layered dielectrics. Every functional's start, top and end were solved with a search for lower electronic states. This is one step at one site of one model, and another mechanism can be lower. The energies have no vibrations, tunnelling or temperature.", "known_errors": "Against 10 measured activation energies of H₂'s reaction with dangling bonds and of the H's loss, with zero-point terms, HSE06 was 0.35 eV off on average (16% of their size). That missed our marks, but beat predicting no change between like cases. The others' mean misses were: HISS 0.36 eV (17%), r²SCAN 0.39 eV (18%). At the Si and Ge of a channel, its barriers counted from H₂ in the gas were on average 0.33 eV too low (21%), and its energies to free an H atom 0.48 eV too high (18%). Some of the measured barriers count from H₂ dissolved in the oxide, which could move that first error by 0.1 eV (6%) either way. Those are all in Si, SiGe, SiC or SiO₂, and no other material's, passivant's or step's energy was checked. In 162 cases drawn at random, a wider search from another seed found a top over 0.1 eV lower in r²SCAN for 11, by up to 1.05 eV (65% of its barrier). In 124 cases, VASP's r²SCAN barrier on the same structures differed by 0.01 eV on average (0.9%).", "conventions": "The reaction energy is the end's less the start's. Each is this route's own local minimum, with the reactants or the products side by side, and their lowest form can lie well under it. Atoms keep their numbers in the clean stack, but for added ones and the site's own H, which follow those, and z runs across the layers. Each near atom is given in one periodic image, so a bond may cross the cell's edge. An IAO charge is an atom's charge in our DFT code's intrinsic atomic orbitals.", "bonds_in_HSE06": {"broken": ["C169–H281", "H282–H283"], "formed": ["C169–H282", "H281–H283"]}, "barrier_eV": {"HSE06": 4.3, "HISS": 4.6, "r²SCAN": 4.19, "r²SCAN+rVV10": 4.16, "RPBE": 4.05}, "reverse_barrier_eV": {"HSE06": 4.3, "HISS": 4.61, "r²SCAN": 4.19, "r²SCAN+rVV10": 4.16, "RPBE": 4.05}, "reaction_energy_eV": {"HSE06": 0.0, "HISS": 0.0, "r²SCAN": 0.0, "r²SCAN+rVV10": 0.0, "RPBE": 0.0}, "eV over the neutral passivated site alone and H₂ in the gas": {"start": {"HSE06": 0.23, "HISS": 0.18, "r²SCAN": 0.14, "r²SCAN+rVV10": 0.03, "RPBE": 0.5}, "top": {"HSE06": 4.52, "HISS": 4.79, "r²SCAN": 4.34, "r²SCAN+rVV10": 4.19, "RPBE": 4.55}, "end": {"HSE06": 0.23, "HISS": 0.18, "r²SCAN": 0.14, "r²SCAN+rVV10": 0.03, "RPBE": 0.5}}, "agreement_of_the_functionals": {"spread_of_the_barrier": "0.55 eV, or 13% of HSE06's barrier", "all_give_the_reaction_energy_one_sign": true}, "paths": {"HSE06": {"distance_along_it_angstrom": [0.0, 1.03, 2.06, 2.36, 4.22, 5.51, 6.82], "uncorrected_energy_eV": [0.0, 0.01, 0.0, 0.01, 4.3, 0.25, 0.0], "lengths_angstrom": {"C169–H281": [1.09, 1.09, 1.09, 1.09, 1.7, 2.65, 3.37], "C169–H282": [3.38, 3.49, 3.4, 3.2, 1.6, 1.08, 1.09], "H281–H283": [2.35, 2.4, 2.35, 2.17, 1.08, 0.74, 0.74], "H282–H283": [0.74, 0.74, 0.74, 0.74, 1.06, 1.92, 2.45]}}, "r²SCAN": {"distance_along_it_angstrom": [0.0, 0.99, 1.91, 2.98, 4.24, 5.4, 6.88], "uncorrected_energy_eV": [0.0, 0.02, 0.05, 0.17, 4.19, 0.34, 0.0], "lengths_angstrom": {"C169–H281": [1.09, 1.09, 1.09, 1.08, 1.72, 2.54, 3.41], "C169–H282": [3.42, 3.25, 3.38, 2.59, 1.62, 1.08, 1.09], "H281–H283": [2.37, 2.58, 2.38, 2.09, 1.1, 0.74, 0.74], "H282–H283": [0.74, 0.74, 0.74, 0.74, 1.08, 1.95, 2.48]}}}, "hydrogen's_vibrations_in_r²SCAN": {"moving_atoms_with_all_others_held": ["H281", "H282", "H283"], "harmonic_modes_per_cm": {"start": [203, 307, 346, 357, 572, 1205, 1211, 2937, 4445], "top": ["2774i", 286, 395, 463, 704, 1121, 1151, 1775, 3619], "end": [199, 311, 345, 362, 576, 1205, 1211, 2937, 4443]}, "zero_point_energy_to_add_eV": {"barrier": {"H": -0.128, "D": -0.091}, "reverse_barrier": {"H": -0.129, "D": -0.091}, "reaction_energy": {"H": 0.0, "D": 0.0}}}, "rates": {"about": "Estimates as (kT/h) exp(−barrier/kT), with any zero-point term above, and with no entropy or tunnelling. They are for atoms that already lie as at that end, so the supply of a reactant isn't in them. A barrier under 0.15 eV has none, nor has a path with no top between its ends, or an end that is held or that lies over a dip. The isotope ratio is from the harmonic partition functions of the modes above. An error of 0.1 eV is a factor of 18 at 125 °C, and of 6 at 400 °C.", "forward at 125 °C": {"log10_per_second": {"HSE06": -39.9, "HISS": -43.7, "r²SCAN": -38.5, "r²SCAN+rVV10": -38.1, "RPBE": -36.7}, "spread_in_decades": 7.0, "rate_over_that_with_D_for_every_moving_H": 4.0}, "forward at 400 °C": {"log10_per_second": {"HSE06": -18.1, "HISS": -20.3, "r²SCAN": -17.3, "r²SCAN+rVV10": -17.0, "RPBE": -16.2}, "spread_in_decades": 4.1, "rate_over_that_with_D_for_every_moving_H": 2.5}, "reverse at 125 °C": {"log10_per_second": {"HSE06": -39.9, "HISS": -43.8, "r²SCAN": -38.5, "r²SCAN+rVV10": -38.1, "RPBE": -36.7}, "spread_in_decades": 7.1, "rate_over_that_with_D_for_every_moving_H": 4.0}, "reverse at 400 °C": {"log10_per_second": {"HSE06": -18.1, "HISS": -20.4, "r²SCAN": -17.3, "r²SCAN+rVV10": -17.0, "RPBE": -16.2}, "spread_in_decades": 4.2, "rate_over_that_with_D_for_every_moving_H": 2.5}}, "electrons_in_HSE06": {"gap of 4H-SiC, eV": 3.13, "start": {"iao_charges": {"H281": 0.19, "H282": 0.02, "H283": -0.02, "C169": -0.09}}, "top": {"iao_charges": {"H281": 0.26, "H282": 0.24, "H283": -0.1, "C169": -0.21}, "localised orbitals over the valence edge of 4H-SiC": [{"eV": 1.05, "spin": "both", "filling": 1.0, "largest_shares": {"C169": 0.25, "H283": 0.22, "H281": 0.07, "H282": 0.06}}]}, "end": {"iao_charges": {"H281": -0.02, "H282": 0.19, "H283": 0.02, "C169": -0.09}}}, "ends_in_HSE06": {"start": [{"atom": "H281", "bonds_angstrom": {"C169": 1.09}}, {"atom": "H282", "bonds_angstrom": {"H283": 0.741}}, {"atom": "H283", "bonds_angstrom": {"H282": 0.741}}, {"atom": "C169", "bonds_angstrom": {"H281": 1.09, "C153": 1.636, "C152": 1.641, "C155": 1.642}, "bond_angles_degrees": [105.1, 105.3, 105.3, 113.0, 113.5, 113.6]}], "end": [{"atom": "H281", "bonds_angstrom": {"H283": 0.741}}, {"atom": "H282", "bonds_angstrom": {"C169": 1.09}}, {"atom": "H283", "bonds_angstrom": {"H281": 0.741}}, {"atom": "C169", "bonds_angstrom": {"H282": 1.09, "C153": 1.636, "C152": 1.641, "C155": 1.642}, "bond_angles_degrees": [105.1, 105.2, 105.4, 113.0, 113.5, 113.6]}]}, "near_atoms_in_HSE06_angstrom": {"start": {"H283": [-0.38, -0.27, 0.73], "H282": [-0.13, -0.95, 0.55], "H281": [0.21, 0.48, -1.41], "O280": [2.03, 0.8, 1.34], "C169": [0.23, 0.46, -2.5], "O249": [-0.32, 2.01, 1.64], "O264": [-2.12, -1.72, -0.78], "O246": [1.13, -2.56, -0.67], "O225": [-2.65, 0.88, -0.68], "Si190": [0.95, 1.35, 2.4], "C152": [-0.15, -1.08, -2.92], "Si214": [-3.1, -0.59, -0.12], "O229": [0.25, 0.2, 3.25], "O271": [-3.01, -0.66, 1.47], "O226": [2.67, -1.74, 1.29], "C153": [-0.9, 1.55, -2.96], "C155": [1.76, 0.9, -2.91], "Si167": [-2.68, 1.16, -2.32], "Si170": [-0.61, 3.34, -2.4], "Si173": [2.27, 2.66, -2.39], "Si137": [-0.18, -1.23, -4.84], "Si138": [-1.02, 1.67, -4.86], "Si140": [1.92, 0.94, -4.83], "C124": [0.25, 0.46, -5.51]}, "top, those over 0.1 Å from the start": {"H283": [0.0, 0.0, 0.0], "H282": [0.02, -0.13, -1.05], "H281": [0.22, 0.64, -0.83]}, "end, those over 0.1 Å from the start": {"H283": [-0.13, -0.95, 0.54], "H282": [0.21, 0.48, -1.41], "H281": [-0.38, -0.28, 0.73]}}, "run_times": ["r²SCAN relaxation in our DFT code (280 atoms): 35 s on 16 vCPUs (AMD EPYC).", "r²SCAN single point with a search for lower states in our DFT code (280 atoms): 129 s on 16 vCPUs (AMD EPYC).", "sketches of the reaction's routes from a model of springs: 3 s on 2 vCPUs (AMD EPYC).", "searches for saddles and their ends with a learned potential, and not DFT (282 atoms): 34 s on one shared H100.", "r²SCAN single point in our DFT code, 2 runs (282 atoms): 39 to 76 s each on 16 vCPUs (AMD EPYC, Intel Xeon).", "r²SCAN relaxation of a reaction's end in our DFT code, 2 runs (282 atoms): 79 to 223 s each on 16 vCPUs (Intel Xeon, Intel Xeon 6975P-C).", "search of the reaction's routes with the learned potential PET-MAD (282 atoms): 980 s on 16 vCPUs (Intel Xeon).", "r²SCAN elastic band in our DFT code (282 atoms): 47 s on one H100.", "r²SCAN single point with a search for lower states in our DFT code, 3 runs (282 atoms): 11 to 13 s each on one H100.", "HSE06 relaxation in our DFT code (280 atoms): 266 s on 16 vCPUs (AMD EPYC).", "HSE06 single point with a search for lower states in our DFT code (280 atoms): 32 s on one H200.", "HSE06 relaxation of a reaction's end in our DFT code, 2 runs (282 atoms): 15 to 20 s each on one H100.", "HSE06 elastic band in our DFT code (282 atoms): 102 s on one H100.", "HSE06 single point with a search for lower states in our DFT code, 3 runs (282 atoms): 30 to 49 s each on one H100.", "HISS single point with a search for lower states in our DFT code, 3 runs (282 atoms): 44 to 47 s each on one H100.", "HISS single point with a search for lower states in our DFT code (280 atoms): 51 s on one H200.", "RPBE single point with a search for lower states in our DFT code, 3 runs (282 atoms): 9 to 10 s each on one H100.", "RPBE single point with a search for lower states in our DFT code (280 atoms): 58 s on 16 vCPUs (AMD EPYC).", "r²SCAN+rVV10 single point with a search for lower states in our DFT code, 3 runs (282 atoms): 11 to 21 s each on one H100.", "r²SCAN+rVV10 single point with a search for lower states in our DFT code (280 atoms): 80 s on 16 vCPUs (AMD EPYC).", "r²SCAN displacements of hydrogen in our DFT code, 3 runs (282 atoms): 508 to 1,323 s each on 16 vCPUs (AMD EPYC, Intel Xeon)."]}